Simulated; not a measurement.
{"formula": "Ag4Al5", "space_group": "Cm", "property": "optical response and colour of a metal", "method": {"name": "r²SCAN", "program": "dft", "known_error": "In our tests on 21 metals, its reflectance near 633 nm missed the measured one by 4 percentage points in the median, but by 19 to 28 in copper, TiN and AuAl₂, and in an earlier test by 38 in VN."}, "notes": ["The spectrum is that of independent particles, without local fields or spin–orbit coupling. The free electrons' damping isn't calculated, but taken as 0.1 eV. The transitions between bands are smeared by 0.1 eV, and their lifetimes, which would smooth peaks and dips, are left out.", "A reflectance is a flat surface's at normal incidence, and the colour is that of its mirror reflection in daylight. They and ε are means over polarisations. The film is free-standing and has that mean ε, and the sunlight is AM1.5G. The sphere is far smaller than the wavelength, and a value for a range is a mean over photon energy.", "r²SCAN puts the filled d bands of Ag too high, so any transitions from them begin too low, in a true metal by some tenths of an eV.", "The lowest plasmon is taken as the first energy at which ε₁ rises through zero with an ε₂ under 2, or under 5 if that zero is sharp. The strongest peak of energy loss can lie far higher. Over 8 eV ε₁ often grazes zero, so the plasmon can be many eV wide, and another zero could have counted. Its energy hasn't been tested against measurement."], "structure": {"cell": {"a": 9.449, "b": 3.949, "c": 8.311, "beta": 107.49}, "sites": [["Ag", "2a", 0, 0, 0], ["Ag", "2a", 0.0015, 0, 0.3495], ["Ag", "2a", 0.3299, 0, 0.1217], ["Ag", "2a", 0.668, 0, 0.8787], ["Al", "2a", 0.0023, 0, 0.6709], ["Al", "2a", 0.3289, 0, 0.4495], ["Al", "2a", 0.3413, 0, 0.7842], ["Al", "2a", 0.6591, 0, 0.2188], ["Al", "2a", 0.6701, 0, 0.5574]], "relaxed_in": "r²SCAN", "starting_structure": "a calculated one from the Alexandria database"}, "values": {"unscreened_plasma_energy_of_free_electrons_eV": 6.69, "least_unscreened_plasma_energy_over_polarisations_eV": 5.89, "polarisation_of_plasmon_and_onset": "in the direction in which the crystal conducts best", "lowest_plasmon_eV": 13.33, "interband_onset_eV": null, "reflectance_percent": {"450 nm": 76, "550 nm": 76, "633 nm": 76, "650 nm": 76}, "permittivity_at_633_nm": {"ε1": -23, "ε2": 28}, "interband_ε2": {"0.5 eV": 123, "0.75 eV": 82, "1 eV": 58, "1.25 eV": 46, "1.5 eV": 37, "2 eV": 26, "3 eV": 11, "5 eV": 2.9}, "plasmonic_quality_−ε1/ε2_at_633_nm": 0.84, "colour_CIELAB": {"L*": 90, "a*": 0, "b*": 0, "C*": 0}, "sunlight_absorbed_by_an_opaque_piece_percent": 22, "daylight_through_a_10_nm_film_percent": 14, "width_of_hyperbolic_range_eV": 0.0, "absorption_of_a_small_sphere_in_water_um2_per_um3": {"400 to 700 nm": 8.6, "700 to 1350 nm": 2.3}, "mean_interband_ε2_from_800_to_2500_nm": 64}, "ground_state": {"method": "r²SCAN", "program": "dft", "energy_above_hull_meV_per_atom": 37, "magnetic_order": "none"}, "notes_on_the_results": {"notes": ["The free electrons' plasma energy is 6.69 eV (7.3 along b, 6.9 nearly perpendicular to the bc plane and 5.9 at 4° from c). The plasmon is given for light polarised in the direction in which the crystal conducts best. With the transitions between bands, the lowest plasmon lies at 13.33 eV, where that polarisation's ε₁ rises through zero and ε₂, with the free electrons' part, is 1.1.", "For light polarised in the direction in which the crystal conducts best, the ε₂ of the transitions between bands is already over 1 at 0.3 eV, the lowest energy that is looked at, so no onset is given. A clear window, in which it stays under 1 just above the plasmon, is looked for only where the plasmon lies under 5 eV.", "At 633 nm, depending on the polarisation, the reflectance runs from 72 to 78%, a contrast of 6 points.", "The absorption of a small sphere of it in water has no strong, clear peak between 0.5 and 5 eV, but rises to 163 μm² per μm³ by 5 eV. The sphere's plasmon needs ε₁ near −3.5 and a small ε₂."]}, "run_times": {"this_property": ["r²SCAN single point with independent-particle optics (9 atoms, 480 k-points, 240-point k-mesh for the optics, 93 bands, k·p interpolation between the k-points): 36 s on 16 vCPUs (AMD EPYC)."]}}